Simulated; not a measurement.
{"formula": "Mn2FeNi9", "space_group": "P4/mmm", "property": "magnetic moments under pressure", "method": {"name": "r²SCAN, from cells of slightly less and more volume with the shape and atoms relaxed, at 0 K", "program": "dft", "known_error": "In our tests of r²SCAN on three strongly magnetic metals, the net moment's fall with pressure was within 12% of the measured one in two of them, but three times too small in YFe₂, and in 29 crystals whose d ln m/d ln V was 1 or more, another meta-GGA found no magnetic order in half, and typically differed by a factor of two in the rest."}, "notes": ["The remaining notes are on the crystal's structure and ground state.", "r²SCAN can give a metal moments that are too large, or that the real one lacks, and can choose the wrong order."], "values": {"log_moment_slope_with_log_volume": 0.53, "hydrostatic_bulk_modulus_GPa": 196}, "structure": {"cell": {"a": 3.538, "c": 10.598}, "sites": [["Mn", "2g", 0, 0, 0.3329], ["Fe", "1a", 0, 0, 0], ["Ni", "1c", 0.5, 0.5, 0], ["Ni", "2e", 0, 0.5, 0.5], ["Ni", "2h", 0.5, 0.5, 0.3314], ["Ni", "4i", 0, 0.5, 0.1627]], "relaxed_in": "r²SCAN", "starting_structure": "a calculated one from the Alexandria database"}, "ground_state": {"method": "r²SCAN", "program": "dft", "energy_above_hull_meV_per_atom": 0, "magnetic_order": "ferromagnetic"}, "notes_on_the_results": {"notes": ["With 2% less and more volume (steps of 0.02 in ln V), and the shape and atoms relaxed, in the same magnetic order, the pressure changes by +4.11 and −3.74 GPa, which is a bulk modulus of 196 GPa. Each 1% of volume changes a by 0.33% and c by 0.34%.", "The integral of the spin density's size, which is 1.59 μB per atom, changes by −1.07% when squeezed and by +1.03% when stretched, so d ln m/d ln V is 0.53. The net moment changes by −0.140 and +0.131 μB per formula unit."]}, "run_times": {"this_property": ["r²SCAN relaxation in a fixed cell, 7 runs (12 atoms, 726 k-points, spin-polarised): from 15 s (1 step) to 67 s (3 steps) on 16 vCPUs, summing to 4.9 min."]}}